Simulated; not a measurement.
{"formula": "SnSe2", "space_group": "P-3m1", "property": "surface energy and band edges", "of": {"face": "(0 0 0 1)", "termination": "Se, with Sn at 1.58 Å beneath it as cut"}, "method": {"name": "r²SCAN+rVV10 on a slab, with HSE06 for the band edges that are marked so", "program": "dft", "known_error": "In our tests on ten faces, ionisation energies were on average 0.4 eV off in HSE06 and 0.8 in r²SCAN, and up to 1.1 and 1.7 too low (MgO), and seven faces' affinities 0.3 and 0.4 eV off on average, and up to 0.9 and 1.2; the surface energy is untested."}, "notes": ["Layers, chains or molecules can stay where the learned potential left them, with forces under the limit, so the outer atoms' moves are unsure.", "The cut breaks no bond between nearest neighbours.", "The slab is bare and stoichiometric. A learned potential (PET-OMat) chose its cut and starting positions, from which r²SCAN+rVV10 relaxed it, with its middle held. A reconstruction may have been missed.", "The values leave out spin–orbit coupling."], "caution": "The crystal's structure or ground state is in some doubt; see the notes after the results.", "values": {"surface_energy_J_per_m2": 0.14, "cleavage_energy_meV_per_A2": 17.8, "ionisation_energy_eV": 6.27, "electron_affinity_eV": 5.37, "ionisation_energy_hse06_eV": 6.49, "electron_affinity_hse06_eV": 5.19, "gap_at_face_eV": 0.9, "tensile_surface_stress_averaged_over_directions_N_per_m": 0.1, "outer_atoms_move_out_from_slab_middle_A": {"Se": 0.0}}, "measured": ["Measured on SnSe2 (P-3m1): electron affinity 5.18 eV (n-type)."], "structure": {"cell": {"a": 3.825, "c": 6.233}, "sites": [["Sn", "1a", 0, 0, 0], ["Se", "2d", "1/3", "2/3", 0.2529]], "relaxed_in": "r²SCAN+rVV10", "starting_structure": "a measured one from the Crystallography Open Database", "slab": {"atoms": 9, "thickness_A": 18.7, "surface_cell": {"a": 3.83, "b": 3.83, "gamma": 120.0}}}, "ground_state": {"method": "r²SCAN+rVV10", "program": "dft", "energy_above_hull_meV_per_atom": 0, "magnetic_order": "none"}, "notes_on_the_results": {"notes": ["The remaining notes are on the crystal's structure and ground state.", "At its size, the gap in r²SCAN+rVV10 is typically 20 to 40% too narrow, by our tests, and can be under half the real one."]}, "run_times": {"this_property": ["The learned potential PET-OMat, screening and relaxations of candidate slabs, 3 runs (at most 128 atoms): from 28 s (1 face) to 54 s (12 faces) on 16 vCPUs (AMD EPYC), summing to 2.2 min.", "r²SCAN+rVV10 relaxation in a fixed cell, 2 runs (36 k-points, cell with vacuum): 11 s (9 atoms, 2 steps) and 17 s (6 atoms, 3 steps) on 4 vCPUs.", "r²SCAN+rVV10 relaxation in a fixed cell, 4 runs (12 k-points, cell with vacuum): from 3.2 min (27 atoms, 5 steps) to 5.5 min (27 atoms, 8 steps) on 16 vCPUs (AMD EPYC), summing to 17 min.", "r²SCAN+rVV10 single point, 6 runs: from 9 s (3 atoms, 480 k-points) to 20 s (9 atoms, 64 k-points, cell with vacuum) on 4 vCPUs, summing to 71 s.", "r²SCAN+rVV10 single point, 6 runs (cell with vacuum): from 30 s (27 atoms, 10 k-points) to 89 s (36 atoms, 24 k-points) on 16 vCPUs (AMD EPYC), summing to 5.9 min.", "r²SCAN+rVV10 single point with band energies, 3 runs: from 5 s (3 atoms, 240 k-points, bands at 1 k-point) to 11 s (9 atoms, 64 k-points, bands at 16 k-points, cell with vacuum) on 4 vCPUs (AMD EPYC), summing to 22 s.", "r²SCAN+rVV10 single point with band energies, 2 runs (36 atoms, 24 k-points, bands at 26 k-points, cell with vacuum): 2.8 to 3.3 min each on 16 vCPUs (AMD EPYC).", "HSE06 single point with band energies (3 atoms, 240 k-points, bands at 5 k-points): 44 s on 16 vCPUs (Intel Xeon).", "HSE06 single point, 3 runs (cell with vacuum): from 16 s (6 atoms, 25 k-points) to 31 min (27 atoms, 10 k-points) on 16 vCPUs (AMD EPYC), summing to 61 min.", "Together these used 25 vCPU-hours.", "These runs were for 3 cuts of its faces together."]}}